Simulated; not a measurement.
{"formula": "HfPt8", "space_group": "I4/mmm", "property": "optical response and colour of a metal", "method": {"name": "r²SCAN", "program": "dft", "known_error": "In our tests on 21 metals, its reflectance near 633 nm missed the measured one by 4 percentage points in the median, but by 19 to 28 in copper, TiN and AuAl₂, and in an earlier test by 38 in VN."}, "notes": ["The spectrum is that of independent particles, without local fields or spin–orbit coupling. The free electrons' damping isn't calculated, but taken as 0.1 eV. The transitions between bands are smeared by 0.1 eV, and their lifetimes, which would smooth peaks and dips, are left out.", "A reflectance is a flat surface's at normal incidence, and the colour is that of its mirror reflection in daylight. They and ε are means over polarisations. The film is free-standing and has that mean ε, and the sunlight is AM1.5G. The sphere is far smaller than the wavelength, and a value for a range is a mean over photon energy. The dip is the lowest clear local minimum from 390 to 750 nm, and its place is only rough.", "The lowest plasmon is taken as the first energy at which ε₁ rises through zero with an ε₂ under 2, or under 5 if that zero is sharp."], "values": {"unscreened_plasma_energy_of_free_electrons_eV": 5.95, "least_unscreened_plasma_energy_over_polarisations_eV": 5.81, "polarisation_of_plasmon_and_onset": "none, as they are those of the mean ε", "lowest_plasmon_eV": null, "interband_onset_eV": null, "reflectance_percent": {"450 nm": 53, "550 nm": 59, "633 nm": 63, "650 nm": 64}, "permittivity_at_633_nm": {"ε1": -8.0, "ε2": 21}, "dip_in_reflectance": {"wavelength_nm": 440, "reflectance_percent": 52}, "interband_ε2": {"0.5 eV": 92, "0.75 eV": 69, "1 eV": 47, "1.25 eV": 32, "1.5 eV": 27, "2 eV": 21, "3 eV": 18, "5 eV": 7.7}, "plasmonic_quality_−ε1/ε2_at_633_nm": 0.37, "colour_CIELAB": {"L*": 82, "a*": 0, "b*": 5, "C*": 5}, "sunlight_absorbed_by_an_opaque_piece_percent": 32, "daylight_through_a_10_nm_film_percent": 21, "width_of_hyperbolic_range_eV": 0.0, "absorption_of_a_small_sphere_in_water_um2_per_um3": {"400 to 700 nm": 14, "700 to 1350 nm": 3.7}, "mean_interband_ε2_from_800_to_2500_nm": 51}, "structure": {"cell": {"a": 8.431, "c": 3.96}, "sites": [["Hf", "2a", 0, 0, 0], ["Pt", "8h", 0.3357, 0.3357, 0], ["Pt", "8i", 0.3316, 0, 0]], "relaxed_in": "r²SCAN", "starting_structure": "a calculated one, made by putting other elements into a structure from the Materials Project or the Crystallography Open Database and relaxing it with the learned potential PET-OMat"}, "ground_state": {"method": "r²SCAN", "program": "dft", "energy_above_hull_meV_per_atom": 0, "magnetic_order": "none"}, "notes_on_the_results": {"notes": ["The free electrons' plasma energy is 5.95 eV (5.8 across c and 6.2 along c). The mean ε₁ first rises through zero at 8.12 eV, but with an ε₂ of 4.4 that is too damped to count as a plasmon. With such a loss a zero counts only if its width is under a fifth of its energy, and this one's width is 6.86 eV. The mean ε has no plasmon up to 24 eV.", "The mean ε₂ of the transitions between bands is already over 1 at 0.3 eV, the lowest energy that is looked at, so no onset is given.", "At 633 nm, depending on the polarisation, it reflects 61% across c and 66% along c, a contrast of 5 points.", "The absorption of a small sphere of it in water has no strong, clear peak between 0.5 and 5 eV, but rises to 70 μm² per μm³ by 5 eV. The sphere's plasmon needs ε₁ near −3.5 and a small ε₂.", "From 7.59 eV to 8 eV, the highest that is looked at, ε₁ is negative for one polarisation and positive for another. But to count as hyperbolic it has to be larger in size than ε₂ in both, and no such range is 0.05 eV wide. Within that stretch it comes nearest at 7.80 eV, where ε is 0.19 + 4.6i across c and −0.42 + 5.0i along c."]}, "run_times": {"this_property": ["r²SCAN single point with independent-particle optics (9 atoms, 375 k-points, 176 bands, k·p interpolation between the k-points): 2.3 min on 4 vCPUs (AMD EPYC)."]}}